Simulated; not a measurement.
{"series": "Ions by the loss of NH2 from Rh(NH2)X, in the gas", "what_changes": "the ligand X", "about": "These values are gathered from the members' own records, and the series may have further members that aren't given here. A pair of members is compared in the methods that have both. The methods disagree on it if two put it in opposite orders, each by more than any stated margin, and it's otherwise too close to tell if one is within that margin. Signs are counted likewise. A percentage is null where the mean size is within the margin. Agreement between methods doesn't show that they're right.", "quantities": [{"quantity": "the threshold at 0 K of dissociative attachment, with the electron on what is lost, in eV", "methods_and_checks": ["A threshold is the least energy that an electron has to bring for the parts at rest, with no barrier or resonance calculated, and a negative one means that the step gives out energy. Single points in PySCF, in a triple-zeta basis with diffuse functions (quadruple zeta for CCSD(T)), on ωB97X-D3(BJ) structures, with a shared spin–orbit shift and, unless the value is vertical, zero-point energy. A member may never have been made. Each ion has the lowest form that any start reached. Other isomers weren't searched for, and may lie lower. Thresholds of attachment aren't checked against measurements."], "members": [{"member": "e⁻ + RhF(NH2) → RhF + NH2⁻ (X = F)", "note": "The doublet of RhF(NH2) lies too close to its quartet to be sure of its spin. In r²SCAN-D4, RhF slid away from the electronic state that it started in.", "ωB97M-V": 2.01, "PBE0-D3(BJ)": 2.32, "r²SCAN-D4": 2.43, "B2GP-PLYP-D3(BJ)": 2.12, "CCSD(T)": 2.14}, {"member": "e⁻ + RhCl(NH2) → RhCl + NH2⁻ (X = Cl)", "note": "The methods disagree on the spin of RhCl(NH2): the quartet is lower in PBE0-D3(BJ) and r²SCAN-D4, by up to 0.05 eV. The relaxed RhCl(NH2) is taken as the doublet in every method.", "ωB97M-V": 1.7, "PBE0-D3(BJ)": 1.89, "r²SCAN-D4": 2.06, "B2GP-PLYP-D3(BJ)": 1.8, "CCSD(T)": 1.84}, {"member": "e⁻ + Rh(NH2)2 → Rh(NH2) + NH2⁻ (X = NH2, amido)", "ωB97M-V": 2.09, "PBE0-D3(BJ)": 2.29, "r²SCAN-D4": 2.37, "B2GP-PLYP-D3(BJ)": 2.29, "CCSD(T)": 2.28}], "agreement": {"margin": 0.05, "all methods": {"on_each_member's_sign": {"agree": 3, "disagree": 0}, "on_each_pair's_order": {"agree": 2, "disagree": 1}}, "PBE0-D3(BJ) against ωB97M-V": {"on_each_member's_sign": {"agree": 3, "disagree": 0}, "on_each_pair's_order": {"agree": 2, "disagree": 0, "too_close_to_tell": 1}, "mean_difference": 0.233, "mean_absolute_difference_as_percent_of_the_mean_size": 12.1, "mean_absolute_difference_in_changes_between_members_as_percent_of_their_mean_size": 30.8}, "r²SCAN-D4 against ωB97M-V": {"on_each_member's_sign": {"agree": 3, "disagree": 0}, "on_each_pair's_order": {"agree": 2, "disagree": 1}, "mean_difference": 0.353, "mean_absolute_difference_as_percent_of_the_mean_size": 18.3, "mean_absolute_difference_in_changes_between_members_as_percent_of_their_mean_size": 35.9}, "B2GP-PLYP-D3(BJ) against ωB97M-V": {"on_each_member's_sign": {"agree": 3, "disagree": 0}, "on_each_pair's_order": {"agree": 3, "disagree": 0}, "mean_difference": 0.137, "mean_absolute_difference_as_percent_of_the_mean_size": 7.1, "mean_absolute_difference_in_changes_between_members_as_percent_of_their_mean_size": 25.6}, "CCSD(T) against ωB97M-V": {"on_each_member's_sign": {"agree": 3, "disagree": 0}, "on_each_pair's_order": {"agree": 3, "disagree": 0}, "mean_difference": 0.153, "mean_absolute_difference_as_percent_of_the_mean_size": 7.9, "mean_absolute_difference_in_changes_between_members_as_percent_of_their_mean_size": 15.4}}}, {"quantity": "the threshold at 0 K of dissociative ionisation, in eV", "methods_and_checks": ["A threshold is the least energy that an electron has to bring for the parts at rest, with no barrier or resonance calculated, and a negative one means that the step gives out energy. Single points in PySCF, in a triple-zeta basis with diffuse functions (quadruple zeta for CCSD(T)), on ωB97X-D3(BJ) structures, with a shared spin–orbit shift and, unless the value is vertical, zero-point energy. A member may never have been made. Each ion has the lowest form that any start reached. Other isomers weren't searched for, and may lie lower. The check that follows covers only the members that are marked as within it. On 16 measured thresholds of dissociative ionisation (of halomethanes, three hydrides and three carbonyls), ωB97M-V is off by a mean of 0.25 eV (2.1%), which passes the limit of 3% that was set beforehand, as do its trends."], "members": [{"member": "e⁻ + RhF(NH2) → RhF⁺ + NH2 + 2 e⁻ (X = F)", "note": "The doublet of RhF(NH2) lies too close to its quartet to be sure of its spin.", "ωB97M-V": 11.85, "PBE0-D3(BJ)": 11.93, "r²SCAN-D4": 11.97, "B2GP-PLYP-D3(BJ)": 11.93, "CCSD(T)": 11.97}, {"member": "e⁻ + RhCl(NH2) → RhCl⁺ + NH2 + 2 e⁻ (X = Cl)", "note": "The methods disagree on the spin of RhCl(NH2): the quartet is lower in PBE0-D3(BJ) and r²SCAN-D4, by up to 0.05 eV. The relaxed RhCl(NH2) is taken as the doublet in every method.", "ωB97M-V": 11.39, "PBE0-D3(BJ)": 11.34, "r²SCAN-D4": 11.37, "B2GP-PLYP-D3(BJ)": 11.49, "CCSD(T)": 11.51}, {"member": "e⁻ + Rh(NH2)2 → Rh(NH2)⁺ + NH2 + 2 e⁻ (X = NH2, amido)", "ωB97M-V": 10.28, "PBE0-D3(BJ)": 10.24, "r²SCAN-D4": 10.33, "B2GP-PLYP-D3(BJ)": 10.43, "CCSD(T)": 10.52}], "agreement": {"margin": 0.05, "all methods": {"on_each_member's_sign": {"agree": 3, "disagree": 0}, "on_each_pair's_order": {"agree": 3, "disagree": 0}}, "PBE0-D3(BJ) against ωB97M-V": {"on_each_member's_sign": {"agree": 3, "disagree": 0}, "on_each_pair's_order": {"agree": 3, "disagree": 0}, "mean_difference": -0.00333, "mean_absolute_difference_as_percent_of_the_mean_size": 0.5, "mean_absolute_difference_in_changes_between_members_as_percent_of_their_mean_size": 8.3}, "r²SCAN-D4 against ωB97M-V": {"on_each_member's_sign": {"agree": 3, "disagree": 0}, "on_each_pair's_order": {"agree": 3, "disagree": 0}, "mean_difference": 0.05, "mean_absolute_difference_as_percent_of_the_mean_size": 0.6, "mean_absolute_difference_in_changes_between_members_as_percent_of_their_mean_size": 8.9}, "B2GP-PLYP-D3(BJ) against ωB97M-V": {"on_each_member's_sign": {"agree": 3, "disagree": 0}, "on_each_pair's_order": {"agree": 3, "disagree": 0}, "mean_difference": 0.11, "mean_absolute_difference_as_percent_of_the_mean_size": 1.0, "mean_absolute_difference_in_changes_between_members_as_percent_of_their_mean_size": 4.5}, "CCSD(T) against ωB97M-V": {"on_each_member's_sign": {"agree": 3, "disagree": 0}, "on_each_pair's_order": {"agree": 3, "disagree": 0}, "mean_difference": 0.16, "mean_absolute_difference_as_percent_of_the_mean_size": 1.4, "mean_absolute_difference_in_changes_between_members_as_percent_of_their_mean_size": 7.6}}}, {"quantity": "the threshold at 0 K of dissociative attachment, with the electron on what remains, in eV", "methods_and_checks": ["A threshold is the least energy that an electron has to bring for the parts at rest, with no barrier or resonance calculated, and a negative one means that the step gives out energy. Single points in PySCF, in a triple-zeta basis with diffuse functions (quadruple zeta for CCSD(T)), on ωB97X-D3(BJ) structures, with a shared spin–orbit shift and, unless the value is vertical, zero-point energy. A member may never have been made. Each ion has the lowest form that any start reached. Other isomers weren't searched for, and may lie lower. Thresholds of attachment aren't checked against measurements."], "members": [{"member": "e⁻ + RhF(NH2) → RhF⁻ + NH2 (X = F)", "note": "The methods disagree on the spin of RhF⁻: the doublet is lower in ωB97M-V, by up to 0.05 eV. The relaxed RhF⁻ is taken as the quartet in every method. The doublet of RhF(NH2) lies too close to its quartet to be sure of its spin. Its own record has more doubts.", "ωB97M-V": 1.6, "PBE0-D3(BJ)": 1.58, "r²SCAN-D4": 1.53, "B2GP-PLYP-D3(BJ)": 1.5, "CCSD(T)": 1.52}, {"member": "e⁻ + RhCl(NH2) → RhCl⁻ + NH2 (X = Cl)", "note": "The methods disagree on the spin of RhCl(NH2): the quartet is lower in PBE0-D3(BJ) and r²SCAN-D4, by up to 0.05 eV. The relaxed RhCl(NH2) is taken as the doublet in every method. In ωB97M-V, RhCl⁻ is a mixture of spins (⟨S²⟩ is 1.00, against 0.75 for a pure doublet), and no energy is corrected for that.", "ωB97M-V": 0.86, "PBE0-D3(BJ)": 0.93, "r²SCAN-D4": 0.95, "B2GP-PLYP-D3(BJ)": 1.04, "CCSD(T)": 0.98}, {"member": "e⁻ + Rh(NH2)2 → Rh(NH2)⁻ + NH2 (X = NH2, amido)", "note": "In ωB97M-V, Rh(NH2)⁻ is a mixture of spins (⟨S²⟩ is 0.96, against 0.75 for a pure doublet), and no energy is corrected for that.", "ωB97M-V": 2.08, "PBE0-D3(BJ)": 2.09, "r²SCAN-D4": 2.04, "B2GP-PLYP-D3(BJ)": 2.25, "CCSD(T)": 2.08}], "agreement": {"margin": 0.05, "all methods": {"on_each_member's_sign": {"agree": 3, "disagree": 0}, "on_each_pair's_order": {"agree": 3, "disagree": 0}}, "PBE0-D3(BJ) against ωB97M-V": {"on_each_member's_sign": {"agree": 3, "disagree": 0}, "on_each_pair's_order": {"agree": 3, "disagree": 0}, "mean_difference": 0.02, "mean_absolute_difference_as_percent_of_the_mean_size": 2.2, "mean_absolute_difference_in_changes_between_members_as_percent_of_their_mean_size": 7.4}, "r²SCAN-D4 against ωB97M-V": {"on_each_member's_sign": {"agree": 3, "disagree": 0}, "on_each_pair's_order": {"agree": 3, "disagree": 0}, "mean_difference": -0.00667, "mean_absolute_difference_as_percent_of_the_mean_size": 4.4, "mean_absolute_difference_in_changes_between_members_as_percent_of_their_mean_size": 13.1}, "B2GP-PLYP-D3(BJ) against ωB97M-V": {"on_each_member's_sign": {"agree": 3, "disagree": 0}, "on_each_pair's_order": {"agree": 3, "disagree": 0}, "mean_difference": 0.0833, "mean_absolute_difference_as_percent_of_the_mean_size": 9.9, "mean_absolute_difference_in_changes_between_members_as_percent_of_their_mean_size": 23.0}, "CCSD(T) against ωB97M-V": {"on_each_member's_sign": {"agree": 3, "disagree": 0}, "on_each_pair's_order": {"agree": 3, "disagree": 0}, "mean_difference": 0.0133, "mean_absolute_difference_as_percent_of_the_mean_size": 4.4, "mean_absolute_difference_in_changes_between_members_as_percent_of_their_mean_size": 16.4}}}]}